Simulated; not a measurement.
{"formula": "RaCuScS3", "space_group": "Cmcm", "property": "spin–orbit splittings at the band edges", "method": {"name": "r²SCAN with spin–orbit coupling", "program": "dft", "known_error": "In our tests on 11 semiconductors with no atom heavier than tellurium, r²SCAN's split-off energies were typically 5% under the measured ones (in Carrier and Wei, arXiv:cond-mat/0403409), while its gaps are usually too narrow, and its spin splittings have had only one test against measurement (Sakano et al., arXiv:1205.3005)."}, "notes": ["The bands, and so the gap, were made self-consistent with spin–orbit coupling, with no atom moved.", "The crystal has an inversion, which with time reversal keeps every level twofold, so no band's spins are split.", "Coordinates of k are in the reciprocal axes of the conventional cell.", "The remaining notes are on the crystal's structure and ground state.", "Nearly all the compounds of Ra from which the hull is built are copies of like elements' compounds, so a missing competing phase is likelier than usual.", "r²SCAN puts Cu's and Ag's filled d levels too high, so such a compound's gap is typically 0.6 to 1.1 eV too narrow, and can close."], "values": {"r²SCAN_gap_without_the_coupling_eV": 1.1, "r²SCAN_gap_with_the_coupling_eV": 1.1, "valence_top_at": "Γ", "conduction_bottom_at": "zone-boundary point k = (0, 1, 0)", "valence_spin_splitting_meV": 0, "valence_spin_splitting_coefficient_α_eV_Å": 0, "conduction_spin_splitting_meV": 0, "conduction_spin_splitting_coefficient_α_eV_Å": 0}, "structure": {"cell": {"a": 3.924, "b": 13.778, "c": 9.857}, "sites": [["Ra", "4c", 0, 0.2572, 0.25], ["Cu", "4c", 0, 0.5341, 0.25], ["Sc", "4a", 0, 0, 0], ["S", "4c", 0, 0.9417, 0.25], ["S", "8f", 0, 0.3764, 0.5529]], "relaxed_in": "r²SCAN", "starting_structure": "a guess, made by putting other elements into another crystal's structure, with its cell estimated from like compounds, by learned potentials and a fit to DFT's volumes"}, "ground_state": {"method": "r²SCAN", "program": "dft", "energy_above_hull_meV_per_atom": 0, "magnetic_order": "none"}, "notes_on_the_results": {"notes": ["Without the coupling, the valence edge at Γ has three levels within 261 meV. With it, the second pair of levels there lies 155 meV lower than the first, and the third 264 meV lower. The closest fit to one threefold level has a split-off energy of 39 meV. That doesn't count as a value, since unrelated levels can fit so small an energy by chance.", "Without the coupling, the conduction edge isn't a threefold level that lies clear of the other bands, so it gets no split-off energy."]}, "run_times": {"this_property": ["r²SCAN+SOC single point with band energies (12 atoms, 48 k-points, with a search for the band edges over many further k-points): 85 s on 16 vCPUs (AMD EPYC)."]}}